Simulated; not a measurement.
{"formula": "BaNiCr2O8", "space_group": "R-3", "property": "magnetic ordering temperature, exchange couplings and magnons", "method": {"name": "r²SCAN+U (U = 2.4 eV on Ni and 1 eV on Cr) fit to collinear orders' energies, with a classical Monte Carlo", "program": "The DFT code and UppASD 6.0.2", "known_error": "On oxides and fluorides with a U it was mostly too low, and came within a quarter of the measured ordering temperature for 7 of 9 in our first test but only 1 of 11 in a second, where it gave 0.1 to 2 times the measured one, and it was far too high for a ferromagnetic iodide."}, "notes": ["These values belong to the calculated collinear order, which may well not be the real one, and another order would have others.", "The couplings are from the energies of collinear orders, with the relaxed crystal held. 6 runs were made, in cells of up to 24 atoms. The k-meshes have 36 to 49 points.", "They are fitted to E = −Σ J e·e over pairs of unit vectors, so a positive J favours parallel spins. There are 3 couplings, out to 9.3 Å, which take in those of longer bonds. The fit has no separate term for one bond within that reach. They have as many terms as there are energies, so nothing tests the fit.", "The Curie–Weiss temperature is much rougher than an ordering temperature, and can have the wrong sign where couplings compete.", "A coupling's neighbours are the number of such pairs that an atom of its first site has, on average.", "With the same couplings, quantum spins S would have mean-field and Curie–Weiss temperatures (S + 1)/S times as large as these classical ones.", "With a U the couplings and magnons may still be too strong. Classical spins order too low, which can hide that in the temperature.", "The remaining notes are on the crystal's structure and ground state.", "In our tests on oxides of divalent Mn or Ni, the gap in r²SCAN with a U was mostly too narrow, by up to 1.8 eV.", "r²SCAN+U can choose the wrong magnetic order, or give one to a crystal that really has none."], "caution": "Some of these results are doubtful; see the notes after them.", "values": {"curie_temperature_K": 6.0, "mean_field_temperature_K": 12, "curie_weiss_temperature_K": 12, "model_keeps_the_order": true, "magnon_bandwidth_meV": 4.5, "spin_wave_stiffness_meV_Å2": 4.1, "exchange_stiffness_pJ_per_m": 0.02, "mean_spins_with_what_they_induce_μB": {"Ni": 2.0}, "chief_couplings": [{"pair": "Ni–Ni", "distance_Å": 5.01, "neighbours": 6, "J_meV": 0.5}, {"pair": "Ni–Ni", "distance_Å": 7.83, "neighbours": 6, "J_meV": 0.0}, {"pair": "Ni–Ni", "distance_Å": 9.3, "neighbours": 6, "J_meV": 0.0}]}, "structure": {"cell": {"a": 5.009, "c": 21.837}, "sites": [["Ba", "3a", 0, 0, 0], ["Ni", "3b", 0, 0, 0.5], ["Cr", "6c", 0, 0, 0.2427], ["O", "6c", 0, 0, 0.318], ["O", "18f", 0.0106, 0.3618, 0.8879]], "relaxed_in": "r²SCAN+U (U = 2.4 eV on Ni and 1 eV on Cr)", "starting_structure": "a calculated one from the Alexandria database"}, "ground_state": {"method": "r²SCAN+U", "program": "dft", "energy_above_hull_meV_per_atom": 31, "magnetic_order": "ferromagnetic", "kind_of_order_is_decided_in_this_method": false}, "notes_on_the_results": {"notes": ["All of one atom's couplings add up to: Ni +3.01 meV.", "In the model this order is stable against every small turn, so no spiral, canting or other order lies lower.", "In one direction its order has next to no stiffness, since its layers or chains are hardly coupled or since couplings cancel, and a lone layer or chain of such spins never quite orders. So the Monte Carlo's figure is only an estimate: the temperature at which the order spreads across the finite sample that was simulated, or across one of its layers. Whether and where the real crystal orders would depend on its anisotropy and on quantum fluctuations, which are left out.", "The magnons are from linear spin-wave theory without anisotropy. Their stiffness is the geometric mean of three principal values that run from 0.19 to 19 meV Å².", "The remaining notes are on the crystal's structure and ground state.", "The magnetic order is undecided, since the lowest states are too close to rank with confidence."]}, "run_times": {"this_property": ["r²SCAN+U single point, 6 runs (24 atoms, spin-polarised): from 10 s (49 k-points) to 19 s (36 k-points) on 16 vCPUs (AMD EPYC), summing to 84 s.", "UppASD, classical Heisenberg Monte Carlo temperature scan with the model's ground state and spin waves (1 spin and 9 couplings per cell, supercells of some thousands of spins): 18 s on 16 vCPUs (Intel Xeon).", "Together these used 27 vCPU-minutes."]}}